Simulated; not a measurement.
{"material": "amorphous SiO₂/largely crystalline HfO₂ with an oxide layer of 75% In and 25% Mg", "family": "dipole layers between amorphous silica and largely crystalline hafnia", "design": {"dopant": "Mg", "codopant": "In", "share": 75}, "added_cations_1e14_per_cm2": {"In": 5.44, "Mg": 1.81}, "method": "Learned potentials made this structure. NEP89 quenched the two films, and PET-MAD relaxed them, and then, with every mass set to 25 u, melted the middle of the stack at 5000 K, held it at 3200 K for 4.5 ps, cooled it to 1400 K in 9 ps and then to 100 K, and relaxed it. r²SCAN at 500 eV (PAW, Γ point, dipole correction) then relaxed it for up to 12 steps, towards 0.12 eV/Å. Atoms tagged 0 stayed where the potentials put them, and those tagged 2 moved as one body. The undoped stacks' and crystalline oxides' values were calculated beforehand in the DFT code, with the same PAW files. A threshold shift is the vacuum step of a blank, which is the same stack with a layer of HfO₂, less this stack's.", "check_against_measurements": "This method missed its check: for six elements, differences between mean shifts were 0.32 V off, where 0.25 was allowed and predicting no change gives 0.44. That supports a large change's direction, and not its size. The other quantities are unchecked. No measured shift was compared for In.", "limits": "There is no silicon channel, gate metal or fixed charge, and the layer was put at the interface by hand. The potentials have no explicit long-range electrostatics. PET-MAD's energies favour large dipoles more than r²SCAN's do, so it probably exaggerates differences between layers. The slab's free faces can set its gap. The melt's height is fixed by an assumed volume for each oxide, which the added thickness mostly repeats.", "note": "This is one small glass. Its step scatters from glass to glass by 0.6 to 1.2 V, depending on the layer, so only the mean of many is a prediction. A state's shares are as the DFT code divides it among the atoms, and another division would give other shares.", "zero_of_the_shifts": "The blank only adds HfO₂ to HfO₂, which should shift nothing, yet its vacuum step lies 0.26 ± 0.05 V from that of the stack with no layer, for an unknown cause. So the zero of these shifts is unsure by about that much, and those from the blank were mostly more negative than the measured ones.", "threshold_shift_of_all_cells_V": {"mean": -0.276, "standard_error": 0.065, "cells": 128, "mean_from_the_stack_with_no_layer": -0.012}, "r2SCAN": {"vacuum_step_hafnia_less_silica_eV": -1.246, "slab_gap_eV": 2.955, "highest_filled_state_shares": {"O": 0.95, "Si": 0.01, "Hf": 0.0, "In": 0.04, "Mg": 0.0}, "lowest_empty_state_shares": {"O": 0.55, "Si": 0.04, "Hf": 0.04, "In": 0.36, "Mg": 0.01}, "threshold_shift_V": -0.02, "largest_force_left_eV_per_angstrom": 0.092, "dopants": {"In": {"effective_coordination_number": 4.66, "oxygen_bond_angstrom": 2.113, "share_of_its_oxygens_on_Si": 0.5, "share_of_its_oxygens_on_Hf": 0.59}, "Mg": {"effective_coordination_number": 4.62, "oxygen_bond_angstrom": 2.04, "share_of_its_oxygens_on_Si": 0.86, "share_of_its_oxygens_on_Hf": 0.14}}, "Si_O_Si_bridges": 37, "oxygens_on_one_Si": 22, "O_O_bonds": 0}, "structure_from_the_learned_potentials": {"cell_angstrom": [10.5, 10.5, 29.0], "elements": "O O Si O O O O O O Si Si O Si Si Si O O O Si O O O Si O O O Si Si O O Si O O O Si O Si O O Si O O O O O Si O Si O Si Si O O Si Si Si O O O O O Si O O O O Si Si O O O O Hf O O Hf Hf O O Hf O O O Hf O O O O O O O O O Hf O O O Hf Hf O O Hf O Hf O O Hf O Hf O Hf O O O Hf O Hf Hf O O O O O Hf Hf O Hf Hf Hf Hf O O O O O O Hf O O O O Hf O O In O O In O O O O O Mg In In In O O O Mg In O", "tags": "0111101110000010111110111110000101101110001000100110001101101110110101012112212111112221121122221122211112222121211112222211211211111122112222221111111111111111111", "positions_angstrom": [[4.499, 5.243, 8.191], [6.796, 0.675, 12.518], [5.571, 1.622, 13.3], [5.609, 9.04, 11.216], [1.768, 0.168, 11.651], [5.368, 9.921, 8.021], [5.496, 1.145, 14.851], [8.091, 3.526, 11.571], [7.132, 4.926, 17.987], [0.792, 3.009, 8.842], [7.914, 2.068, 6.567], [8.447, 5.785, 8.701], [2.76, 0.124, 5.827], [0.438, 2.083, 6.057], [9.668, 3.507, 11.36], [2.792, 8.955, 5.414], [10.402, 7.523, 17.541], [10.412, 2.114, 11.947], [0.072, 4.752, 15.972], [5.741, 4.631, 10.465], [7.998, 6.38, 11.376], [0.823, 3.657, 5.672], [4.073, 7.282, 16.025], [4.454, 0.816, 12.309], [6.397, 6.982, 9.352], [5.997, 1.04, 10.073], [9.977, 9.149, 10.564], [3.788, 9.513, 8.215], [1.086, 4.467, 8.123], [6.609, 2.054, 5.562], [2.963, 7.455, 6.244], [4.162, 6.754, 10.435], [4.731, 3.863, 5.937], [0.289, 2.628, 18.11], [5.212, 5.846, 9.565], [4.02, 1.155, 5.409], [1.765, 9.056, 18.588], [3.188, 8.455, 12.075], [5.435, 6.981, 12.757], [8.201, 5.135, 7.244], [9.337, 1.757, 5.814], [6.716, 5.608, 6.675], [10.378, 4.761, 12.096], [8.079, 3.522, 7.272], [2.84, 0.066, 7.446], [6.01, 0.874, 8.437], [8.396, 7.986, 13.986], [5.057, 2.26, 6.095], [9.622, 5.495, 6.474], [0.753, 1.192, 10.911], [5.666, 0.11, 11.465], [3.342, 8.028, 7.722], [1.396, 0.926, 5.367], [5.08, 5.308, 6.662], [2.303, 9.285, 10.995], [9.476, 9.212, 13.738], [7.493, 1.018, 7.758], [0.975, 8.465, 10.5], [5.717, 3.124, 12.822], [1.676, 6.366, 6.261], [1.668, 2.164, 9.936], [4.592, 7.766, 11.623], [9.96, 3.347, 9.728], [4.261, 6.503, 5.864], [3.347, 9.631, 9.776], [8.976, 4.542, 16.31], [0.707, 5.04, 6.611], [7.966, 6.858, 9.839], [0.707, 1.94, 7.639], [5.718, 3.718, 16.175], [5.08, 1.998, 7.708], [8.878, 8.254, 9.749], [9.067, 4.636, 22.094], [3.747, 4.964, 18.067], [2.463, 9.957, 19.779], [3.816, 2.049, 23.2], [7.316, 2.05, 23.202], [1.938, 7.539, 19.279], [5.565, 5.998, 23.575], [2.087, 3.616, 18.361], [7.477, 10.289, 18.004], [5.618, 10.124, 19.926], [8.988, 10.254, 20.068], [1.048, 7.655, 15.872], [0.312, 8.772, 21.818], [9.068, 3.194, 23.624], [3.815, 8.772, 21.815], [0.828, 3.479, 15.425], [0.734, 5.108, 17.494], [3.819, 6.05, 21.616], [9.128, 7.344, 19.888], [6.506, 9.284, 15.965], [7.31, 8.77, 21.817], [9.06, 9.884, 22.101], [7.313, 6.052, 21.616], [9.061, 0.75, 23.574], [1.938, 4.951, 19.917], [0.213, 6.234, 19.318], [5.563, 9.888, 22.104], [7.32, 3.522, 21.808], [2.064, 3.191, 23.618], [0.166, 1.194, 19.594], [8.997, 1.827, 16.474], [3.891, 6.376, 19.456], [9.164, 4.844, 19.643], [0.316, 6.052, 21.615], [5.568, 4.638, 22.093], [5.564, 0.753, 23.58], [0.312, 7.295, 23.204], [3.678, 2.445, 17.888], [3.814, 7.296, 23.204], [5.455, 2.214, 19.802], [9.06, 8.44, 23.629], [5.588, 7.482, 19.725], [7.321, 6.298, 19.5], [4.3, 7.58, 17.631], [6.928, 5.117, 15.867], [0.314, 2.048, 23.198], [2.063, 5.996, 23.571], [3.818, 3.52, 21.806], [2.064, 0.749, 23.571], [0.312, 0.801, 21.615], [2.001, 0.745, 15.078], [7.225, 1.056, 19.58], [7.31, 7.296, 23.205], [2.175, 8.997, 17.029], [8.803, 3.363, 18.042], [2.063, 9.883, 22.099], [5.82, 8.933, 18.163], [3.88, 1.012, 19.414], [5.492, 6.528, 15.632], [8.93, 2.213, 19.764], [5.509, 4.952, 19.94], [9.548, 9.281, 12.122], [3.821, 0.801, 21.617], [2.063, 8.439, 23.627], [5.391, 3.617, 18.218], [2.061, 2.08, 19.785], [7.311, 0.802, 21.618], [0.316, 3.521, 21.804], [5.561, 8.443, 23.633], [2.067, 4.635, 22.093], [9.064, 5.998, 23.573], [5.566, 3.196, 23.619], [6.284, 8.075, 14.329], [9.108, 0.096, 14.502], [4.467, 10.462, 17.699], [9.252, 6.086, 13.127], [7.07, 2.359, 17.974], [7.517, 5.335, 14.001], [0.054, 6.047, 14.982], [0.389, 9.997, 18.457], [10.212, 0.197, 10.064], [6.576, 5.08, 12.291], [0.199, 1.499, 15.319], [9.033, 8.88, 18.431], [7.418, 0.637, 15.908], [2.689, 6.539, 15.742], [4.14, 8.61, 15.061], [0.388, 8.694, 14.352], [6.447, 2.891, 10.929], [3.713, 0.064, 15.761], [7.393, 7.603, 17.938]]}, "structure_after_r2SCAN": {"cell_angstrom": [10.5, 10.5, 29.0], "elements": "O O Si O O O O O O Si Si O Si Si Si O O O Si O O O Si O O O Si Si O O Si O O O Si O Si O O Si O O O O O Si O Si O Si Si O O Si Si Si O O O O O Si O O O O Si Si O O O O Hf O O Hf Hf O O Hf O O O Hf O O O O O O O O O Hf O O O Hf Hf O O Hf O Hf O O Hf O Hf O Hf O O O Hf O Hf Hf O O O O O Hf Hf O Hf Hf Hf Hf O O O O O O Hf O O O O Hf O O In O O In O O O O O Mg In In In O O O Mg In O", "tags": "0111101110000010111110111110000101101110001000100110001101101110110101012112212111112221121122221122211112222121211112222211211211111122112222221111111111111111111", "positions_angstrom": [[4.499, 5.243, 8.191], [6.752, 0.67, 12.514], [5.523, 1.644, 13.262], [5.566, 9.039, 11.229], [1.717, 0.129, 11.618], [5.368, 9.921, 8.021], [5.452, 1.147, 14.802], [8.084, 3.504, 11.564], [7.314, 4.477, 17.938], [0.792, 3.009, 8.842], [7.914, 2.068, 6.567], [8.447, 5.785, 8.701], [2.76, 0.124, 5.827], [0.438, 2.083, 6.057], [9.653, 3.461, 11.313], [2.792, 8.955, 5.414], [10.512, 7.268, 17.242], [10.381, 2.058, 11.921], [0.17, 4.625, 15.746], [5.753, 4.661, 10.447], [8.0, 6.418, 11.327], [0.823, 3.657, 5.672], [4.091, 7.133, 15.742], [4.408, 0.836, 12.265], [6.38, 7.007, 9.316], [5.991, 1.036, 10.067], [9.969, 9.15, 10.404], [3.788, 9.513, 8.215], [1.086, 4.467, 8.123], [6.609, 2.054, 5.562], [2.963, 7.455, 6.244], [4.112, 6.777, 10.333], [4.731, 3.863, 5.937], [0.378, 2.369, 17.841], [5.207, 5.861, 9.544], [4.02, 1.155, 5.409], [1.858, 8.791, 18.352], [3.132, 8.412, 12.024], [5.406, 6.892, 12.606], [8.201, 5.135, 7.244], [9.337, 1.757, 5.814], [6.716, 5.608, 6.675], [10.407, 4.722, 11.968], [8.079, 3.522, 7.272], [2.84, 0.066, 7.446], [6.01, 0.874, 8.437], [8.462, 7.916, 13.85], [5.057, 2.26, 6.095], [9.622, 5.495, 6.474], [0.738, 1.171, 10.858], [5.63, 0.113, 11.453], [3.342, 8.028, 7.722], [1.396, 0.926, 5.367], [5.08, 5.308, 6.662], [2.268, 9.26, 10.946], [9.513, 9.13, 13.534], [7.493, 1.018, 7.758], [0.963, 8.456, 10.377], [5.692, 3.133, 12.766], [1.676, 6.366, 6.261], [1.672, 2.183, 9.944], [4.538, 7.744, 11.551], [9.925, 3.276, 9.686], [4.261, 6.503, 5.864], [3.346, 9.647, 9.771], [9.104, 4.475, 16.201], [0.707, 5.04, 6.611], [7.95, 6.884, 9.791], [0.707, 1.94, 7.639], [5.924, 3.797, 16.003], [5.08, 1.998, 7.708], [8.859, 8.268, 9.601], [9.169, 4.349, 21.812], [3.833, 4.682, 17.796], [2.56, 9.688, 19.534], [3.917, 1.762, 22.917], [7.417, 1.763, 22.919], [2.019, 7.277, 19.031], [5.666, 5.711, 23.292], [2.186, 3.327, 18.084], [7.6, 9.9, 17.752], [5.719, 9.815, 19.649], [9.086, 9.959, 19.787], [1.14, 7.548, 15.564], [0.413, 8.485, 21.536], [9.17, 2.906, 23.341], [3.917, 8.484, 21.533], [0.827, 3.362, 15.069], [0.917, 4.873, 17.238], [3.921, 5.763, 21.334], [9.171, 7.072, 19.544], [6.52, 9.183, 15.712], [7.411, 8.483, 21.534], [9.162, 9.597, 21.819], [7.415, 5.764, 21.334], [9.162, 0.463, 23.292], [2.05, 4.673, 19.644], [0.316, 5.928, 19.049], [5.665, 9.601, 21.822], [7.422, 3.234, 21.526], [2.166, 2.904, 23.335], [0.251, 0.927, 19.317], [9.059, 1.724, 16.14], [3.983, 6.091, 19.171], [9.342, 4.557, 19.454], [0.417, 5.765, 21.332], [5.67, 4.351, 21.81], [5.666, 0.466, 23.298], [0.414, 7.008, 22.922], [3.782, 2.145, 17.594], [3.916, 7.009, 22.922], [5.577, 1.928, 19.533], [9.161, 8.152, 23.346], [5.731, 7.204, 19.403], [7.421, 5.991, 19.249], [4.325, 7.33, 17.374], [7.11, 5.283, 15.897], [0.415, 1.761, 22.916], [2.165, 5.709, 23.288], [3.919, 3.233, 21.524], [2.165, 0.462, 23.289], [0.413, 0.514, 21.332], [2.003, 0.616, 14.982], [7.304, 0.724, 19.297], [7.412, 7.008, 22.923], [2.265, 8.782, 16.794], [8.86, 3.033, 17.716], [2.165, 9.596, 21.817], [5.89, 8.64, 17.843], [3.984, 0.745, 19.163], [5.51, 6.434, 15.345], [8.972, 1.915, 19.431], [5.563, 4.684, 19.663], [9.482, 9.265, 11.934], [3.923, 0.514, 21.335], [2.165, 8.152, 23.345], [5.482, 3.346, 17.921], [2.159, 1.805, 19.508], [7.413, 0.514, 21.335], [0.417, 3.234, 21.522], [5.662, 8.155, 23.351], [2.169, 4.348, 21.81], [9.166, 5.711, 23.29], [5.668, 2.908, 23.337], [6.352, 7.968, 14.096], [9.144, -0.002, 14.298], [4.555, 10.167, 17.477], [9.286, 6.036, 13.003], [7.077, 1.931, 17.576], [7.574, 5.377, 13.978], [0.123, 5.937, 14.778], [0.482, 9.722, 18.22], [10.23, 0.206, 9.945], [6.527, 5.064, 12.316], [0.207, 1.414, 14.893], [9.132, 8.562, 18.101], [7.416, 0.543, 15.735], [2.726, 6.372, 15.425], [4.141, 8.499, 14.837], [0.453, 8.592, 14.046], [6.43, 2.913, 10.891], [3.735, -0.071, 15.573], [7.408, 7.069, 17.421]]}, "run_times": ["melt and quench of 2 cells with the learned potential PET-MAD, 64 runs (163 atoms): 2,043 to 5,865 s each on 4 vCPUs (AMD EPYC, Intel Xeon).", "r²SCAN relaxation, 128 runs (163 atoms): 87 to 713 s each on 16 vCPUs (AMD EPYC, Intel Xeon).", "HSE06 single point, 4 runs (163 atoms): 634 to 851 s each on 16 vCPUs (AMD EPYC, Intel Xeon)."]}